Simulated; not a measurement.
{"formula": "GaCr5Se8", "space_group": "C2/m", "property": "electric field gradients and quadrupole couplings", "method": {"name": "r²SCAN", "program": "dft", "known_error": "In our tests on 74 crystals, none a known magnet or with a U, 83 quadrupole couplings lay typically 10% from the measured ones, but small ones can be far off, and in four salts with nearly degenerate d orbitals Fe's Mössbauer splittings were mostly 1.6 to 3 times too large."}, "notes": ["The gradients are for atoms at rest. Vzz is the tensor's principal value of largest size. A coupling is the size of eQVzz/h, for the isotope's tabulated quadrupole moment Q (Stone, IAEA, INDC(NDS)-0833, 2021). A site's number counts its element's sites in the structure's order.", "The gradients are those of the magnetic state, whose order, uneven filling of the orbitals or slight distortion can give a site a gradient or an asymmetry that the structure's symmetry forbids. Where it makes a site's atoms differ, the largest is given. An NQR line leaves out the hyperfine field of that order, which would split it.", "The remaining notes are on the crystal's structure and ground state.", "r²SCAN can choose the wrong magnetic order, or give one to a crystal that really has none."], "caution": "Some of these results are doubtful; see the notes after them.", "structure": {"cell": {"a": 19.004, "b": 3.655, "c": 8.99, "beta": 105.99}, "sites": [["Ga", "2a", 0, 0, 0], ["Cr", "2d", 0, 0.5, 0.5], ["Cr", "4i", 0.1564, 0, 0.4683], ["Cr", "4i", 0.2043, 0, 0.8341], ["Se", "4i", 0.0769, 0, 0.6493], ["Se", "4i", 0.2628, 0, 0.3461], ["Se", "4i", 0.3305, 0, 0.0107], ["Se", "4i", 0.42, 0, 0.6868]], "relaxed_in": "r²SCAN", "starting_structure": "a guess, made by putting other elements into another crystal's structure, and relaxing or resizing it with learned potentials"}, "values": {"sites": {"Ga": {"Vzz_1e21_V_per_m2": 2.32, "asymmetry": 0.89, "Vzz_axis": "at 88° to its shortest bond (to Se)", "isotope": "69Ga", "quadrupole_coupling_size_MHz": 9.57, "highest_NQR_line_MHz": 5.39}, "Cr1": {"Vzz_1e21_V_per_m2": 0.99, "asymmetry": 0.92, "isotope": "53Cr", "quadrupole_coupling_size_MHz": 3.57, "highest_NQR_line_MHz": 2.03}, "Cr2": {"Vzz_1e21_V_per_m2": -1.09, "asymmetry": 0.3, "isotope": "53Cr", "quadrupole_coupling_size_MHz": 3.97, "highest_NQR_line_MHz": 2.01}, "Cr3": {"Vzz_1e21_V_per_m2": -1.35, "asymmetry": 0.33, "isotope": "53Cr", "quadrupole_coupling_size_MHz": 4.89, "highest_NQR_line_MHz": 2.49}, "Se1": {"Vzz_1e21_V_per_m2": 3.82, "asymmetry": 0.82}, "Se2": {"Vzz_1e21_V_per_m2": -3.93, "asymmetry": 0.56}, "Se3": {"Vzz_1e21_V_per_m2": 3.04, "asymmetry": 0.53}, "Se4": {"Vzz_1e21_V_per_m2": -4.31, "asymmetry": 0.25}}}, "ground_state": {"method": "r²SCAN", "program": "dft", "energy_above_hull_meV_per_atom": 69, "magnetic_order": "ferromagnetic"}, "notes_on_the_results": {"notes": ["By Löwdin's projections, Ga's p orbital along the axis of Vzz holds 0.23 electrons, and the two across it 0.30 each on average. These counts move charge from anions to cations, so they compare only between sites with like neighbours, and to about 0.03 electron. In our tests an imbalance of under 0.2 electron followed the gradient poorly.", "Where the asymmetry is near 1, Vzz's sign and axis say little.", "The remaining notes are on the crystal's structure and ground state.", "Another structure of this formula, one from Alexandria in space group F-43m, lies 63 meV per atom below the crystal.", "The gap depends on the magnetic order: on the k-points of the final runs in r²SCAN, an order with opposed spins at +5.5 meV per Cr has a gap about 0.3 eV wider than the given order's.", "Without a U, the gap in r²SCAN of a compound with moments on an open d shell can be several times too narrow."]}, "run_times": {"this_property": ["r²SCAN single point with electric field gradients (14 atoms, 150 k-points, spin-polarised): 49 s on 16 vCPUs (Intel Xeon).", "r²SCAN single point (14 atoms, 150 k-points, spin-polarised): 58 s on 16 vCPUs (Intel Xeon).", "Together these used 29 vCPU-minutes."]}}